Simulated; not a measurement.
{"formula": "Y2BiSbO8", "space_group": "Cmmm", "property": "orbital make-up of the electronic states", "method": {"name": "r²SCAN, with Löwdin's projections of the states", "program": "our DFT code", "known_error": "In our tests on 61 crystals, our DFT code and VASP agreed within 0.05 eV on a centre and 1 point on a share nine times in ten, but another choice of orbitals often changes a share by 10 to 60% of itself, and typically moves a centre by 0.1 eV, or by 0.3 for an early metal's d and 0.7 for a metal's p."}, "notes": ["Our DFT code projects the states on free atoms' orbitals, made orthogonal by Löwdin's method, and our own script averages over energy, so counts and shares are approximate.", "A shell's centre is the mean energy of the middle 80% of its filled states, over all its element's atoms, and its marks are the means around their 10% and 90% points. Its count includes its share of the bonds, so a formally empty shell has one too.", "What a shell has below the lowest energy that is counted, as in the 2s bands of N, O and F, is left out, so its count can be short.", "Energies are from the valence-band top, and states are counted down to −12 eV, or −17 for Bi 6s and Sb 5s. A shell may have gaps between its marks, so its centre is a mean and needn't be a level. Weight in a distant band can pull a mark far out, and the centre too.", "The shares of the highest filled and the lowest empty state are means over any states that are degenerate with them. Those within 0.3 eV can differ, since a flatter band nearby can outweigh that state.", "The rest of the states lies in shells that aren't named, such as most elements' outer s, or in no orbital, as between the atoms. Most metals' empty p shells aren't projected on, so their neighbours' counts and shares take in part of that weight.", "The d shell of Y is wide enough to take in part of the neighbours' states, so its weight in the filled states can be too high.", "These states are calculated without spin–orbit coupling, which would split Bi 6p and Sb 5p."], "structure": {"cell": {"a": 6.912, "b": 7.223, "c": 6.652}, "sites": [["Y", "4k", 0, 0, 0.2558], ["Bi", "2b", 0.5, 0, 0], ["Sb", "2c", 0.5, 0, 0.5], ["O", "4g", 0.206, 0, 0], ["O", "4h", 0.2182, 0, 0.5], ["O", "8n", 0, 0.3181, 0.2629]], "relaxed_in": "r²SCAN", "starting_structure": "a calculated one from the Alexandria database"}, "values": {"filled_shells": {"Y 4d": {"electrons_per_atom": 1.1, "centre_eV": -2.58, "lower_mark_eV": -4.9, "upper_mark_eV": -1.2}, "Bi 6s": {"electrons_per_atom": 1.0, "centre_eV": -9.06, "lower_mark_eV": -10.2, "upper_mark_eV": -8.1}, "Bi 6p": {"electrons_per_atom": 1.1, "centre_eV": -4.12, "lower_mark_eV": -4.9, "upper_mark_eV": -2.7}, "Sb 5s": {"electrons_per_atom": 0.7, "centre_eV": -7.62, "lower_mark_eV": -10.3, "upper_mark_eV": -7.1}, "Sb 5p": {"electrons_per_atom": 1.1, "centre_eV": -4.35, "lower_mark_eV": -4.9, "upper_mark_eV": -3.1}, "O 2p": {"electrons_per_atom": 5.0, "centre_eV": -2.08, "lower_mark_eV": -4.8, "upper_mark_eV": -0.7}}, "shares_within_0.3_eV_of_the_valence_band_top_percent": {"O 2p": 98, "the rest": 1}, "shares_within_0.3_eV_of_the_conduction_band_bottom_percent": {"O 2p": 39, "Bi 6s": 24, "Y 4d": 13, "Sb 5s": 6, "the rest": 19}, "shares_of_the_highest_filled_state_percent": {"O 2p": 99, "the rest": 1}, "shares_of_the_lowest_empty_state_percent": {"O 2p": 34, "Bi 6s": 24, "Y 4d": 14, "Sb 5s": 7, "the rest": 22}}, "ground_state": {"method": "r²SCAN", "program": "our DFT code", "energy_above_hull_meV_per_atom": 83, "magnetic_order": "none"}, "notes_on_the_results": {"notes": ["The remaining notes are on the crystal's structure and ground state.", "At its size, the gap in r²SCAN is typically 20 to 40% too narrow, by our tests, and can be under half the real one."]}, "run_times": {"this_property": ["Our DFT code, r²SCAN single point with density of states (12 atoms, 180 k-points, 1,089-point k-mesh for the density of states): 14 s on 16 vCPUs (AMD EPYC)."]}}